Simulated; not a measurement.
{"material": "amorphous Hf₀.₆Sc₀.₄O₁.₈ on InP", "family": "amorphous insulators on silicon, germanium and other cubic channels", "design": {"channel": "InP", "host": "Hf", "guest": "Sc", "share": 0.4, "nitrogen": 0}, "what": "one periodic stack of amorphous Hf₀.₆Sc₀.₄O₁.₈ and InP(001), with two interfaces", "formula": "Hf30In48Sc20O102P40", "method": "A stack is periodic, with two abrupt interfaces on InP(001), and has no native oxide, interlayer, hydrogen or fixed charge. Both of the channel's faces end in In. The insulator has just enough extra anions to take the electrons of the faces' cut bonds. The insulator was melted and quenched between the faces by the learned potential PET-MAD, with every mass set to 25 u, under restraints that keep the channel whole, its back bonds free of anions, the anions apart and the film unpolarised. Then r²SCAN relaxed it for up to about eight steps at one k-point, with the channel's inner planes held, and lined up the two sides by the potentials at their atoms. The insulator's edges are medians over 6 cells of the glass alone, which PET-MAD quenched and r²SCAN relaxed. They are from PBE0 with 1/ε∞ of exact exchange, in one snapshot of PET-MAD's zero-point and 300 K vibrations. The channel's edges are HSE06's at r²SCAN's lattice, with the valence edge raised as spin–orbit coupling raises r²SCAN's. The code is our DFT code, but for the channel's lattice and spin–orbit shift and the glass's ε∞, which are VASP's.", "check_against_measurements": {"summary": "This method failed its check, against internal photoemission from one group on 12 channels and photoemission from seven groups on silicon. Between channels, a change in the insulator's conduction edge over the channel's valence edge was 0.68 eV off (root mean square), where 0.5 was allowed and predicting no change gives 0.70. A change of insulator was 0.69 eV off for electrons, against 0.64, and 0.87 for holes, against 0.92. Without silica, both were about twice as far off as predicting no change. Against internal photoemission, the conduction edges of insulators other than silica lay 0.5 eV too low on silicon, on average, and 0.5 eV too high on germanium. Barriers for holes were 0.7 eV too high on average, and Al₂O₃'s and HfO₂'s on silicon 0.9 to 2.3 eV too high. Nine of the alloy channels weren't compared, SiGe among them. The channel's gap, which the barrier for electrons subtracts, is unchecked, as are the density, the permittivity and the bonds.", "properties": {}}, "caveats": ["The potential feels no long-range field, and it sets where the ions near the interface end up, and so the interface's dipole. Melting eight pairs again in r²SCAN moved their mean barriers by up to 0.7 eV, and the standard errors leave that out.", "A stack has a gap if r²SCAN gives it over 0.3 eV at its one k-point. The others are averaged in, and the mean is unsound if they are the majority.", "By our own rule, a cell is partly crystallised if its cations' strongest Bragg peak is over half a perfect crystal's. Glassy ones have 0.15 to 0.4 of it, and some lie between.", "The hybrid's gaps of these glasses can miss those of real films by about 2 eV either way. Silica's is 9.9 eV against a measured 8.9 (Afanas'ev and Stesmans, 2000)."], "this_stack": {"electron_barrier_ev": 2.674, "hole_barrier_ev": 2.07, "r2scan_gap_at_one_k_point_ev": 1.788}, "mean_of_all_stacks": {"electron_barrier_ev": 2.639, "hole_barrier_ev": 2.106, "percent_with_a_gap": 100.0}, "partly_crystallised": false, "strongest_bragg_peak_of_the_cations": 0.306, "mean_atom_of_the_channel_faces": {"bonds_to_insulator_anions": 2.25, "bonds_to_insulator_cations": 0.0, "bonds_along_the_face": 0.0, "share_with_under_four_bonds": 0.0}, "largest_force_left_ev_angstrom": 0.066, "quench_ps": 14.1, "structure_from_learned_potential": {"lattice_angstrom": [[11.81, 0.0, 0.0], [0.0, 11.81, 0.0], [0.0, 0.0, 31.558]], "sites_fractional": [["In", 0.9893, 0.0061, 0.4648], ["In", 0.2556, 0.2212, 0.4735], ["In", 0.0151, 0.4961, 0.4809], ["In", 0.2522, 0.7498, 0.4607], ["In", 0.4822, 0.9719, 0.4706], ["In", 0.7676, 0.2653, 0.4609], ["In", 0.5284, 0.542, 0.4701], ["In", 0.7709, 0.7698, 0.4549], ["P", 0.1375, 0.3716, 0.4292], ["P", 0.3839, 0.1171, 0.4231], ["P", 0.1216, 0.88, 0.4213], ["P", 0.386, 0.6256, 0.4189], ["P", 0.627, 0.3884, 0.4205], ["P", 0.8819, 0.135, 0.4159], ["P", 0.6227, 0.8832, 0.4175], ["P", 0.8945, 0.6188, 0.4242], ["In", 0.0131, 0.2614, 0.3747], ["In", 0.2511, 0.0019, 0.3744], ["In", 0.0027, 0.7504, 0.374], ["In", 0.252, 0.4969, 0.3767], ["In", 0.5052, 0.2552, 0.3755], ["In", 0.7529, 0.0065, 0.3729], ["In", 0.5031, 0.7527, 0.3721], ["In", 0.7574, 0.5057, 0.3746], ["P", 0.125, 0.125, 0.3274], ["P", 0.375, 0.375, 0.3274], ["P", 0.125, 0.625, 0.3274], ["P", 0.375, 0.875, 0.3274], ["P", 0.625, 0.125, 0.3274], ["P", 0.875, 0.375, 0.3274], ["P", 0.625, 0.625, 0.3274], ["P", 0.875, 0.875, 0.3274], ["In", 0.0, 0.0, 0.2807], ["In", 0.25, 0.25, 0.2807], ["In", 0.0, 0.5, 0.2807], ["In", 0.25, 0.75, 0.2807], ["In", 0.5, 0.0, 0.2807], ["In", 0.75, 0.25, 0.2807], ["In", 0.5, 0.5, 0.2807], ["In", 0.75, 0.75, 0.2807], ["P", 0.125, 0.375, 0.2339], ["P", 0.375, 0.125, 0.2339], ["P", 0.125, 0.875, 0.2339], ["P", 0.375, 0.625, 0.2339], ["P", 0.625, 0.375, 0.2339], ["P", 0.875, 0.125, 0.2339], ["P", 0.625, 0.875, 0.2339], ["P", 0.875, 0.625, 0.2339], ["In", 0.0, 0.25, 0.1871], ["In", 0.25, 0.0, 0.1871], ["In", 0.0, 0.75, 0.1871], ["In", 0.25, 0.5, 0.1871], ["In", 0.5, 0.25, 0.1871], ["In", 0.75, 0.0, 0.1871], ["In", 0.5, 0.75, 0.1871], ["In", 0.75, 0.5, 0.1871], ["P", 0.125, 0.125, 0.1403], ["P", 0.375, 0.375, 0.1403], ["P", 0.125, 0.625, 0.1403], ["P", 0.375, 0.875, 0.1403], ["P", 0.625, 0.125, 0.1403], ["P", 0.875, 0.375, 0.1403], ["P", 0.625, 0.625, 0.1403], ["P", 0.875, 0.875, 0.1403], ["In", 0.9983, 0.0038, 0.0926], ["In", 0.2505, 0.2501, 0.0931], ["In", 0.001, 0.4979, 0.0944], ["In", 0.2548, 0.7496, 0.0917], ["In", 0.5038, 0.9997, 0.0898], ["In", 0.7476, 0.2488, 0.0945], ["In", 0.4983, 0.5032, 0.0914], ["In", 0.7461, 0.7556, 0.0934], ["P", 0.1191, 0.3711, 0.0467], ["P", 0.3819, 0.1396, 0.0441], ["P", 0.1288, 0.8781, 0.0439], ["P", 0.3818, 0.6333, 0.0394], ["P", 0.6253, 0.3722, 0.0462], ["P", 0.8815, 0.1408, 0.0479], ["P", 0.6414, 0.8833, 0.0425], ["P", 0.8754, 0.6265, 0.0494], ["In", 0.9812, 0.2803, 0.9903], ["In", 0.2619, 0.0024, 0.0009], ["In", 0.0099, 0.7364, 0.0027], ["In", 0.2384, 0.503, 0.0023], ["In", 0.4926, 0.2793, 0.9907], ["In", 0.7914, 0.0135, 0.9923], ["In", 0.5382, 0.7435, 0.9937], ["In", 0.7598, 0.4947, 0.0031], ["O", 0.1673, 0.619, 0.4899], ["O", 0.4417, 0.1717, 0.9328], ["O", 0.3408, 0.374, 0.9694], ["O", 0.2665, 0.7116, 0.6787], ["O", 0.6564, 0.1557, 0.4958], ["Sc", 0.5932, 0.7906, 0.8705], ["Sc", 0.5693, 0.2459, 0.8921], ["O", 0.1359, 0.4761, 0.7843], ["O", 0.7248, 0.2445, 0.8607], ["Hf", 0.3351, 0.2963, 0.5841], ["O", 0.4523, 0.5892, 0.639], ["O", 0.5401, 0.4067, 0.8632], ["O", 0.5142, 0.6248, 0.8796], ["Sc", 0.1404, 0.6071, 0.826], ["O", 0.3941, 0.9248, 0.9725], ["O", 0.9667, 0.5494, 0.6549], ["Hf", 0.8312, 0.1186, 0.8471], ["O", 0.6715, 0.8493, 0.742], ["Sc", 0.3294, 0.7819, 0.7888], ["O", 0.5638, 0.4334, 0.5193], ["O", 0.6497, 0.6687, 0.4933], ["O", 0.9267, 0.4707, 0.7242], ["O", 0.3814, 0.2411, 0.5245], ["O", 0.9471, 0.6669, 0.9008], ["O", 0.8106, 0.479, 0.8178], ["O", 0.2318, 0.508, 0.7065], ["O", 0.1367, 0.6333, 0.6082], ["Sc", 0.8164, 0.8525, 0.6193], ["Sc", 0.552, 0.9798, 0.6018], ["Hf", 0.0344, 0.1709, 0.7617], ["Sc", 0.1001, 0.3123, 0.8476], ["O", 0.0008, 0.1611, 0.6159], ["Hf", 0.273, 0.3851, 0.7516], ["O", 0.114, 0.126, 0.4953], ["O", 0.004, 0.173, 0.8663], ["Hf", 0.0441, 0.849, 0.7554], ["Hf", 0.0366, 0.0702, 0.9156], ["O", 0.7508, 0.5346, 0.8931], ["O", 0.9337, 0.125, 0.959], ["O", 0.8856, 0.4094, 0.6016], ["O", 0.7015, 0.0205, 0.8149], ["O", 0.4963, 0.8342, 0.8083], ["O", 0.4259, 0.4416, 0.7254], ["O", 0.8461, 0.0142, 0.6308], ["O", 0.7123, 0.2873, 0.57], ["Hf", 0.8527, 0.6229, 0.6976], ["O", 0.5533, 0.7156, 0.5837], ["O", 0.7666, 0.7885, 0.8805], ["O", 0.3971, 0.6204, 0.5346], ["Sc", 0.6655, 0.365, 0.6292], ["O", 0.5742, 0.5176, 0.7867], ["O", 0.6605, 0.5214, 0.5879], ["O", 0.4986, 0.0343, 0.7469], ["Sc", 0.5632, 0.2706, 0.5332], ["O", 0.7459, 0.4618, 0.6775], ["O", 0.2396, 0.7635, 0.5573], ["O", 0.4208, 0.6663, 0.7588], ["Sc", 0.0107, 0.5122, 0.9269], ["O", 0.0033, 0.7156, 0.7116], ["Hf", 0.5824, 0.713, 0.6491], ["O", 0.6757, 0.696, 0.8219], ["O", 0.3061, 0.4555, 0.5766], ["O", 0.181, 0.244, 0.7899], ["O", 0.5645, 0.3219, 0.6779], ["Hf", 0.7017, 0.6785, 0.5527], ["Hf", 0.3192, 0.8799, 0.6685], ["O", 0.7946, 0.2458, 0.6499], ["O", 0.1889, 0.1018, 0.9494], ["Hf", 0.2599, 0.2529, 0.9349], ["O", 0.9309, 0.9638, 0.72], ["Hf", 0.6052, 0.6999, 0.765], ["Sc", 0.4102, 0.7958, 0.5514], ["O", 0.3701, 0.8497, 0.4917], ["O", 0.5012, 0.3321, 0.5922], ["Sc", 0.348, 0.2187, 0.8195], ["Hf", 0.2748, 0.0561, 0.7456], ["Hf", 0.8227, 0.6373, 0.8496], ["O", 0.0848, 0.3562, 0.6569], ["O", 0.3535, 0.3989, 0.8072], ["O", 0.107, 0.3267, 0.9396], ["O", 0.8831, 0.8537, 0.9723], ["O", 0.7257, 0.0519, 0.7166], ["Hf", 0.9157, 0.3739, 0.6677], ["Hf", 0.586, 0.9649, 0.7005], ["Sc", 0.8629, 0.095, 0.686], ["Hf", 0.5166, 0.9865, 0.937], ["O", 0.2566, 0.2575, 0.8728], ["O", 0.6546, 0.0647, 0.9558], ["Hf", 0.1452, 0.2085, 0.6503], ["Sc", 0.1232, 0.6142, 0.6764], ["O", 0.4012, 0.8905, 0.608], ["Sc", 0.9721, 0.5724, 0.5919], ["Hf", 0.9078, 0.8359, 0.911], ["O", 0.9692, 0.6224, 0.8134], ["Hf", 0.2205, 0.5908, 0.5506], ["O", 0.482, 0.8143, 0.6869], ["O", 0.1043, 0.5984, 0.9702], ["O", 0.8952, 0.4265, 0.9663], ["O", 0.3338, 0.046, 0.6841], ["O", 0.7585, 0.7017, 0.6513], ["Hf", 0.8205, 0.1593, 0.5944], ["Sc", 0.4397, 0.1993, 0.6854], ["Hf", 0.8002, 0.9542, 0.7657], ["O", 0.6833, 0.0698, 0.5783], ["Sc", 0.4832, 0.5241, 0.5782], ["O", 0.9108, 0.8455, 0.791], ["Sc", 0.6786, 0.3807, 0.8182], ["O", 0.0756, 0.9447, 0.5563], ["O", 0.644, 0.8814, 0.6406], ["O", 0.3153, 0.2619, 0.6476], ["O", 0.9554, 0.7599, 0.6039], ["Hf", 0.3858, 0.5968, 0.6996], ["O", 0.0622, 0.9068, 0.9103], ["O", 0.8477, 0.5955, 0.5466], ["O", 0.8657, 0.3835, 0.495], ["O", 0.8947, 0.0946, 0.7891], ["O", 0.538, 0.0783, 0.6543], ["O", 0.6265, 0.591, 0.9724], ["O", 0.754, 0.8367, 0.5607], ["O", 0.5696, 0.8202, 0.9351], ["O", 0.8953, 0.1118, 0.5392], ["Sc", 0.7201, 0.9995, 0.5227], ["Hf", 0.1118, 0.8185, 0.5954], ["Sc", 0.7926, 0.4307, 0.55], ["O", 0.5951, 0.3548, 0.9416], ["O", 0.681, 0.3299, 0.761], ["O", 0.1978, 0.1892, 0.5837], ["O", 0.1554, 0.7586, 0.7912], ["O", 0.1632, 0.9006, 0.6445], ["O", 0.0685, 0.5003, 0.5448], ["Hf", 0.063, 0.1056, 0.5564], ["O", 0.872, 0.0023, 0.8896], ["O", 0.5728, 0.6128, 0.7045], ["Hf", 0.5191, 0.0143, 0.8121], ["O", 0.9761, 0.3058, 0.8001], ["O", 0.0776, 0.4729, 0.8691], ["Hf", 0.9555, 0.4679, 0.7846], ["O", 0.5055, 0.1785, 0.8366], ["O", 0.8384, 0.919, 0.4828], ["Hf", 0.6034, 0.5136, 0.9158], ["O", 0.1519, 0.1562, 0.7108], ["O", 0.1144, 0.0104, 0.7686], ["O", 0.7567, 0.6297, 0.747], ["O", 0.3431, 0.0487, 0.8064], ["Hf", 0.447, 0.5327, 0.8283], ["O", 0.5489, 0.9435, 0.532], ["O", 0.3105, 0.6362, 0.8316], ["O", 0.3558, 0.2266, 0.7432], ["O", 0.2877, 0.8847, 0.7365], ["O", 0.5289, 0.9627, 0.8748], ["Hf", 0.61, 0.4366, 0.7227], ["O", 0.946, 0.2316, 0.7108]]}, "structure_after_r2scan": {"lattice_angstrom": [[11.81, 0.0, 0.0], [0.0, 11.81, 0.0], [0.0, 0.0, 31.558]], "sites_fractional": [["In", 0.9814, 0.999, 0.4688], ["In", 0.2466, 0.214, 0.475], ["In", 0.0056, 0.4906, 0.4816], ["In", 0.243, 0.7424, 0.462], ["In", 0.4703, 0.9656, 0.4714], ["In", 0.7622, 0.2545, 0.4636], ["In", 0.526, 0.5311, 0.4677], ["In", 0.7636, 0.7642, 0.4573], ["P", 0.1327, 0.3677, 0.4305], ["P", 0.3779, 0.1145, 0.4239], ["P", 0.1156, 0.8779, 0.4228], ["P", 0.3808, 0.6224, 0.4197], ["P", 0.6273, 0.3813, 0.4208], ["P", 0.8791, 0.1285, 0.4177], ["P", 0.6177, 0.8801, 0.4193], ["P", 0.8893, 0.6166, 0.4252], ["In", 0.0091, 0.2572, 0.3758], ["In", 0.2469, 0.9983, 0.3751], ["In", 0.9993, 0.7478, 0.3747], ["In", 0.2482, 0.4932, 0.3772], ["In", 0.5015, 0.2515, 0.3758], ["In", 0.7491, 0.0026, 0.3738], ["In", 0.4997, 0.7494, 0.3728], ["In", 0.755, 0.5031, 0.375], ["P", 0.125, 0.125, 0.3274], ["P", 0.375, 0.375, 0.3274], ["P", 0.125, 0.625, 0.3274], ["P", 0.375, 0.875, 0.3274], ["P", 0.625, 0.125, 0.3274], ["P", 0.875, 0.375, 0.3274], ["P", 0.625, 0.625, 0.3274], ["P", 0.875, 0.875, 0.3274], ["In", 0.0, 0.0, 0.2807], ["In", 0.25, 0.25, 0.2807], ["In", 0.0, 0.5, 0.2807], ["In", 0.25, 0.75, 0.2807], ["In", 0.5, 0.0, 0.2807], ["In", 0.75, 0.25, 0.2807], ["In", 0.5, 0.5, 0.2807], ["In", 0.75, 0.75, 0.2807], ["P", 0.125, 0.375, 0.2339], ["P", 0.375, 0.125, 0.2339], ["P", 0.125, 0.875, 0.2339], ["P", 0.375, 0.625, 0.2339], ["P", 0.625, 0.375, 0.2339], ["P", 0.875, 0.125, 0.2339], ["P", 0.625, 0.875, 0.2339], ["P", 0.875, 0.625, 0.2339], ["In", 0.0, 0.25, 0.1871], ["In", 0.25, 0.0, 0.1871], ["In", 0.0, 0.75, 0.1871], ["In", 0.25, 0.5, 0.1871], ["In", 0.5, 0.25, 0.1871], ["In", 0.75, 0.0, 0.1871], ["In", 0.5, 0.75, 0.1871], ["In", 0.75, 0.5, 0.1871], ["P", 0.125, 0.125, 0.1403], ["P", 0.375, 0.375, 0.1403], ["P", 0.125, 0.625, 0.1403], ["P", 0.375, 0.875, 0.1403], ["P", 0.625, 0.125, 0.1403], ["P", 0.875, 0.375, 0.1403], ["P", 0.625, 0.625, 0.1403], ["P", 0.875, 0.875, 0.1403], ["In", 0.9962, 0.0047, 0.0927], ["In", 0.248, 0.2517, 0.0932], ["In", 0.9991, 0.4985, 0.0941], ["In", 0.253, 0.749, 0.0916], ["In", 0.5032, 0.9992, 0.09], ["In", 0.745, 0.2514, 0.0948], ["In", 0.4967, 0.5035, 0.0913], ["In", 0.7455, 0.7556, 0.0932], ["P", 0.112, 0.3668, 0.0469], ["P", 0.376, 0.1355, 0.0447], ["P", 0.1219, 0.8742, 0.0444], ["P", 0.3759, 0.6297, 0.0394], ["P", 0.619, 0.3697, 0.0461], ["P", 0.8751, 0.1386, 0.0485], ["P", 0.6373, 0.8812, 0.0426], ["P", 0.8696, 0.623, 0.0488], ["In", 0.9716, 0.2726, 0.9906], ["In", 0.2565, 0.9955, 0.0018], ["In", 0.0038, 0.7329, 0.0025], ["In", 0.2308, 0.4981, 0.0028], ["In", 0.481, 0.275, 0.9921], ["In", 0.7835, 0.0089, 0.9934], ["In", 0.5256, 0.7451, 0.9942], ["In", 0.7498, 0.4938, 0.0023], ["O", 0.1572, 0.6118, 0.4909], ["O", 0.4298, 0.1614, 0.934], ["O", 0.3272, 0.3649, 0.9704], ["O", 0.2529, 0.7051, 0.6813], ["O", 0.6443, 0.1494, 0.4972], ["Sc", 0.5772, 0.7854, 0.8708], ["Sc", 0.5546, 0.2412, 0.8926], ["O", 0.1187, 0.4684, 0.7857], ["O", 0.7096, 0.2377, 0.8623], ["Hf", 0.3226, 0.2891, 0.5861], ["O", 0.4381, 0.5799, 0.6405], ["O", 0.5234, 0.4013, 0.8638], ["O", 0.4965, 0.6197, 0.8805], ["Sc", 0.1253, 0.5994, 0.827], ["O", 0.3929, 0.9149, 0.9769], ["O", 0.9536, 0.542, 0.6569], ["Hf", 0.8168, 0.1121, 0.8489], ["O", 0.6577, 0.8433, 0.7438], ["Sc", 0.3142, 0.7738, 0.7905], ["O", 0.5352, 0.4269, 0.5195], ["O", 0.6412, 0.6587, 0.4937], ["O", 0.9088, 0.4634, 0.7258], ["O", 0.3691, 0.2283, 0.5273], ["O", 0.9301, 0.6592, 0.9034], ["O", 0.7938, 0.4722, 0.8194], ["O", 0.2161, 0.5028, 0.7084], ["O", 0.1235, 0.6283, 0.6099], ["Sc", 0.8002, 0.8446, 0.6197], ["Sc", 0.5376, 0.9742, 0.6031], ["Hf", 0.0181, 0.165, 0.7638], ["Sc", 0.0855, 0.3057, 0.8497], ["O", 0.9878, 0.1509, 0.6191], ["Hf", 0.2569, 0.3782, 0.7526], ["O", 0.106, 0.121, 0.4979], ["O", 0.9894, 0.1652, 0.8675], ["Hf", 0.03, 0.8428, 0.7567], ["Hf", 0.0266, 0.0604, 0.916], ["O", 0.7335, 0.5284, 0.895], ["O", 0.9274, 0.1117, 0.9607], ["O", 0.876, 0.401, 0.6034], ["O", 0.6875, 0.0131, 0.8164], ["O", 0.48, 0.8295, 0.8096], ["O", 0.4105, 0.4335, 0.7267], ["O", 0.8314, 0.0055, 0.6309], ["O", 0.6993, 0.2816, 0.5705], ["Hf", 0.8386, 0.616, 0.6985], ["O", 0.5401, 0.7069, 0.5852], ["O", 0.7517, 0.7825, 0.8806], ["O", 0.3797, 0.619, 0.538], ["Sc", 0.6494, 0.357, 0.6299], ["O", 0.561, 0.5082, 0.7871], ["O", 0.6468, 0.511, 0.5873], ["O", 0.4861, 0.0297, 0.7474], ["Sc", 0.5484, 0.2647, 0.534], ["O", 0.7306, 0.4542, 0.6782], ["O", 0.2221, 0.7605, 0.5576], ["O", 0.4077, 0.6558, 0.7616], ["Sc", 0.9975, 0.5107, 0.9281], ["O", 0.9886, 0.7085, 0.7132], ["Hf", 0.5667, 0.7063, 0.6504], ["O", 0.658, 0.6867, 0.8231], ["O", 0.2921, 0.447, 0.5764], ["O", 0.1648, 0.2375, 0.7919], ["O", 0.5494, 0.3136, 0.6791], ["Hf", 0.687, 0.6686, 0.5536], ["Hf", 0.3047, 0.8727, 0.6703], ["O", 0.7803, 0.2384, 0.6504], ["O", 0.1814, 0.088, 0.9493], ["Hf", 0.2503, 0.2412, 0.9355], ["O", 0.9191, 0.9577, 0.7213], ["Hf", 0.5924, 0.6928, 0.7657], ["Sc", 0.3945, 0.7905, 0.5528], ["O", 0.3577, 0.8454, 0.4932], ["O", 0.4889, 0.3237, 0.5938], ["Sc", 0.3335, 0.2138, 0.8198], ["Hf", 0.2576, 0.0486, 0.7475], ["Hf", 0.8061, 0.6296, 0.8512], ["O", 0.0702, 0.3467, 0.6599], ["O", 0.337, 0.3946, 0.8081], ["O", 0.0952, 0.3082, 0.9406], ["O", 0.8721, 0.8467, 0.9736], ["O", 0.7144, 0.0438, 0.7173], ["Hf", 0.901, 0.3653, 0.6698], ["Hf", 0.5743, 0.9578, 0.7017], ["Sc", 0.8525, 0.0861, 0.686], ["Hf", 0.5067, 0.9831, 0.9379], ["O", 0.2439, 0.2512, 0.8738], ["O", 0.6457, 0.0584, 0.9564], ["Hf", 0.1331, 0.2008, 0.6524], ["Sc", 0.1092, 0.6093, 0.678], ["O", 0.3887, 0.8823, 0.6102], ["Sc", 0.9595, 0.5665, 0.5938], ["Hf", 0.8918, 0.8295, 0.912], ["O", 0.9535, 0.6139, 0.816], ["Hf", 0.2068, 0.5857, 0.5521], ["O", 0.4675, 0.8072, 0.6891], ["O", 0.0965, 0.5935, 0.971], ["O", 0.8864, 0.4213, 0.9675], ["O", 0.3153, 0.0395, 0.6857], ["O", 0.7423, 0.6947, 0.6528], ["Hf", 0.8071, 0.1526, 0.5951], ["Sc", 0.4255, 0.1906, 0.6878], ["Hf", 0.7864, 0.9489, 0.767], ["O", 0.6706, 0.0624, 0.5792], ["Sc", 0.4675, 0.517, 0.5784], ["O", 0.8966, 0.8388, 0.792], ["Sc", 0.6614, 0.3736, 0.8188], ["O", 0.0566, 0.9405, 0.5571], ["O", 0.6293, 0.8748, 0.6419], ["O", 0.3026, 0.2559, 0.6497], ["O", 0.9404, 0.7522, 0.6057], ["Hf", 0.3719, 0.5889, 0.7011], ["O", 0.0477, 0.8965, 0.9107], ["O", 0.835, 0.5896, 0.549], ["O", 0.8571, 0.378, 0.4964], ["O", 0.8805, 0.087, 0.7912], ["O", 0.5217, 0.0702, 0.6557], ["O", 0.6125, 0.5877, 0.9732], ["O", 0.7376, 0.8279, 0.5613], ["O", 0.5591, 0.8159, 0.9351], ["O", 0.8863, 0.1153, 0.5401], ["Sc", 0.7025, 0.9907, 0.5235], ["Hf", 0.0953, 0.8132, 0.5958], ["Sc", 0.7858, 0.4227, 0.5518], ["O", 0.5768, 0.3504, 0.9424], ["O", 0.6652, 0.3208, 0.7617], ["O", 0.1848, 0.1835, 0.5862], ["O", 0.1397, 0.7514, 0.7928], ["O", 0.1494, 0.8915, 0.6451], ["O", 0.0543, 0.496, 0.5459], ["Hf", 0.0512, 0.1021, 0.5585], ["O", 0.8573, 0.9957, 0.8912], ["O", 0.558, 0.6055, 0.7057], ["Hf", 0.5045, 0.0093, 0.8129], ["O", 0.9597, 0.3, 0.8023], ["O", 0.0667, 0.4664, 0.8717], ["Hf", 0.9382, 0.4609, 0.786], ["O", 0.4912, 0.1741, 0.837], ["O", 0.8294, 0.9135, 0.4858], ["Hf", 0.5854, 0.5097, 0.9169], ["O", 0.1359, 0.1512, 0.7133], ["O", 0.0991, 0.004, 0.7713], ["O", 0.7433, 0.6235, 0.7481], ["O", 0.3294, 0.0429, 0.8075], ["Hf", 0.4319, 0.528, 0.8281], ["O", 0.5339, 0.938, 0.5337], ["O", 0.2944, 0.6302, 0.833], ["O", 0.3403, 0.2196, 0.7455], ["O", 0.2711, 0.8774, 0.7382], ["O", 0.5139, 0.959, 0.8757], ["Hf", 0.5956, 0.4282, 0.7234], ["O", 0.9282, 0.2247, 0.713]]}, "definitions": "The barrier for holes is the channel's valence edge less the insulator's, and that for electrons is the insulator's conduction edge less the channel's. By our own rule, the glass's valence edge passes over one filled level for every 20 anions, which in oxides usually puts it 0.2 to 0.7 eV under the highest, and with nitrogen can put it further. Its conduction edge passes over up to as many empty levels that are spread over fewer than ten atoms.", "run_times": ["r²SCAN and HSE06 on the channel's crystal in our DFT code (8 atoms): 28 s on 16 vCPUs (AMD EPYC).", "melt, quench and vibrations of the glass with PET-MAD, 6 runs (98 atoms): 1,134 to 1,281 s each on 4 vCPUs (Intel Xeon).", "r²SCAN relaxation of the glass in our DFT code, 6 runs (98 atoms): 154 to 332 s each on 16 vCPUs (AMD EPYC, Intel Xeon).", "levels of the glass in our DFT code, once with HSE06 and twice with dielectric-dependent PBE0, 6 runs (98 atoms): 350 to 711 s each on 16 vCPUs (AMD EPYC, Intel Xeon).", "melt and quench of the insulator on the channel with PET-MAD, 10 runs (240 atoms): 952 to 1,344 s each on 16 vCPUs (AMD EPYC, Intel Xeon).", "r²SCAN relaxation of the stack in our DFT code, 10 runs (240 atoms): 275 to 508 s each on 16 vCPUs (AMD EPYC, Intel Xeon)."]}